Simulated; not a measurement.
{"formula": "Ba2PdTaO6", "space_group": "Fm-3m", "property": "band gap", "method": {"name": "HSE06, without phonons or spin–orbit coupling", "program": "dft", "known_error": "In our tests HSE06 left no gap in two magnets that are measured to have one of about 1 eV or more."}, "notes": ["The calculation keeps the crystal's symmetry, so it could miss a gap that needs orbitals or charges to order, or atoms to pair.", "Spin–orbit coupling, which is left out, can open a gap in a partly filled 4d or 5d shell.", "The remaining notes are on the crystal's structure and ground state.", "Without a U, r²SCAN can turn an insulating oxide or halide with moments into a metal.", "r²SCAN can give a metal moments that are too large, or that the real one lacks, and can choose the wrong order."], "caution": "The crystal's structure or ground state is in some doubt; see the notes after the results.", "values": {"band_gap_eV": 0.0, "sizes_of_the_largest_moments_within_atomic_spheres_μB": {"Pd": 0.67}}, "structure": {"cell": {"a": 8.193}, "sites": [["Ba", "8c", 0.25, 0.25, 0.25], ["Pd", "4a", 0, 0, 0], ["Ta", "4b", 0.5, 0.5, 0.5], ["O", "24e", 0.258, 0, 0]], "relaxed_in": "r²SCAN", "starting_structure": "a calculated one from the Alexandria database"}, "ground_state": {"method": "r²SCAN", "program": "dft", "energy_above_hull_meV_per_atom": 46, "band_gap_eV": 0.0, "band_gap_with_spin_orbit_eV": 0.0, "magnetic_order": "antiferromagnetic", "kind_of_order_is_decided_in_this_method": false}, "notes_on_the_results": {"notes": ["The remaining notes are on the crystal's structure and ground state.", "The magnetic order is undecided, since the lowest states are too close to rank with confidence.", "The Pd ions lie on a symmetry axis and, by a rough count from the net moment, may have their d level partly filled, and no run started from a Jahn–Teller distortion that alternates from ion to ion. So r²SCAN could have missed a gap that needs such a distortion, or an order of the orbitals or charges."]}, "run_times": {"this_property": ["HSE06 single point with band energies (20 atoms, 64 k-points, bands at 3 k-points, spin-polarised): 69 s on 16 vCPUs (AMD EPYC).", "HSE06 single point with band energies (20 atoms, 64 k-points, bands at 3 k-points, spin-polarised): 46 s on 32 vCPUs (AMD EPYC).", "PBEsol+U single point, 5 runs (20 atoms, 8 k-points, spin-polarised): 7 to 44 s each on 4 vCPUs (AMD EPYC), summing to 1.7 min.", "PBEsol+U search for the lowest filling of the orbitals (20 atoms, 8 k-points, spin-polarised, light settings): 41 s on 4 vCPUs (AMD EPYC).", "PBEsol+U single point (20 atoms, 8 k-points, spin-polarised): 17 s on 4 vCPUs (AMD EPYC).", "Together these used 54 vCPU-minutes."]}}